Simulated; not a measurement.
{"formula": "La2RhPdP2", "space_group": "P-6m2", "property": "plasma frequency and Fermi velocity", "method": {"name": "r²SCAN", "program": "The DFT code and BoltzTraP2 26.3.1", "known_error": "In our tests on 28 metals, its plasma frequencies missed the measured ones by 13% in the median and were mostly too high, most of all in the magnets Fe and FeSn, at 1.7 and 2.6 times the measured."}, "notes": ["BoltzTraP2 interpolated the bands from 312 irreducible k-points. The sums over the Fermi surface are at 300 K, without spin–orbit coupling. The plasma frequency is Drude's, unscreened. All electrons are taken to have one mean free path λ, which isn't calculated. Correlations that make electrons heavier are left out."], "structure": {"cell": {"a": 4.188, "c": 8.256}, "sites": [["La", "2g", 0, 0, 0.2426], ["Rh", "1c", "1/3", "2/3", 0], ["Pd", "1f", "2/3", "1/3", 0.5], ["P", "1d", "1/3", "2/3", 0.5], ["P", "1e", "2/3", "1/3", 0]], "relaxed_in": "r²SCAN", "starting_structure": "a calculated one from the Open Quantum Materials Database"}, "values": {"plasma_frequency_eV": 3.36, "rms_fermi_velocity_1e5_m_per_s": 5.87, "resistivity_times_mean_free_path_1e-16_ohm_m2": 26.0, "lowest_plasma_frequency_eV": 0.82, "highest_plasma_frequency_eV": 4.07, "resistivity_times_mean_free_path_along_best_axis_1e-16_ohm_m2": 17.7, "resistivity_times_mean_free_path_along_worst_axis_1e-16_ohm_m2": 471}, "ground_state": {"method": "r²SCAN", "program": "dft", "energy_above_hull_meV_per_atom": 6, "magnetic_order": "none"}, "notes_on_the_results": {"notes": ["The plasma frequency is 4.07 eV in the ab plane and 0.82 along c, with a root mean square of 3.36. On their own k-mesh, these sums have 0.26 states per eV and atom at the Fermi level.", "The resistivity times λ is 17.7 × 10⁻¹⁶ Ω m² in the ab plane and 471 along c, with a harmonic mean of 26.0."]}, "run_times": {"this_property": ["r²SCAN single point with band energies, 2 runs (6 atoms, 500 k-points): 15 s (bands at 64 k-points) and 18 s (bands at 150 k-points) on 4 vCPUs (AMD EPYC).", "r²SCAN single point with band energies, 3 runs (6 atoms, 500 k-points): from 9 s to 13 s (both of those: bands at 320 k-points) on 16 vCPUs (AMD EPYC), summing to 33 s.", "BoltzTraP2, band interpolation and Boltzmann transport, 3 runs (6 atoms, 5 bands): from 5 s (64 irreducible k-points) to 6 s (312 irreducible k-points) on 4 vCPUs (AMD EPYC), summing to 16 s.", "Together these used 12 vCPU-minutes."]}}